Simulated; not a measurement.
{"formula": "LiFeBr3", "space_group": "Ama2", "property": "refractive index and optical absorption", "method": {"name": "r²SCAN+U+rVV10 by independent particles, moved to HSE06's gap, without excitons, local fields, phonons or spin–orbit coupling", "program": "dft", "known_error": "We have no test on magnets, and in our tests on 54 other crystals with direct gaps over 1.2 eV, it missed the refractive index measured below the gap by 3% on average."}, "notes": ["In a magnet one shift for all transitions is crude, and those within an ion's own shell, which colour many such crystals, are missing. Local fields would lower the index and the absorption most for light polarised perpendicular to its layers. In our tests on four layered semiconductors, that index less the one within the layers was 0.2 to 0.6 too high, so a large birefringence may be half the real one, and a small one many times too small or of the wrong sign.", "The onsets share the error of HSE06's gap. In our tests on 44 magnetic insulators of 3d metals, HSE06 missed the measured gap, mostly an edge of absorption, by 0.7 eV on average, and was usually too wide.", "Coordinates of k are in the reciprocal axes of the conventional cell.", "The remaining notes are on the crystal's structure and ground state.", "In our tests on five chlorides and bromides, the gap in r²SCAN with a U was up to 1.5 eV too narrow.", "r²SCAN+U+rVV10 can choose the wrong magnetic order, or give one to a crystal that really has none."], "caution": "The crystal's structure or ground state is in some doubt; see the notes after the results.", "structure": {"cell": {"a": 3.924, "b": 18.859, "c": 6.533}, "sites": [["Li", "4b", 0.25, 0.1464, 0], ["Fe", "4b", 0.25, 0.3421, -0.0228], ["Br", "4b", 0.25, 0.0918, 0.6462], ["Br", "4b", 0.25, 0.2485, 0.3053], ["Br", "4b", 0.25, 0.4142, 0.6604]], "relaxed_in": "r²SCAN+U+rVV10 (U = 2.5 eV on Fe)", "starting_structure": "a calculated one from the Alexandria database"}, "values": {"refractive_index_at_long_wavelengths": 1.93, "electronic_permittivity": 3.74, "refractive_index_at_589_nm": 1.99, "refractive_index_at_589_nm_by_polarisation": {"along a": 1.98, "along b": 1.98, "along c": 2.0}, "birefringence_at_long_wavelengths": 0.025, "birefringence_at_589_nm": 0.028, "abbe_number": 24, "onset_of_direct_absorption_at_1_per_μm_eV": 3.91, "onset_above_band_gap_eV": 0.1, "onset_of_direct_absorption_at_10_per_μm_eV": 4.49, "direct_absorption_at_589_nm_per_μm": 0, "efficiency_of_an_ideal_solar_cell_0.5_μm_thick_by_direct_absorption_percent": 0.1}, "ground_state": {"method": "r²SCAN+U+rVV10", "program": "dft", "energy_above_hull_meV_per_atom": 49, "magnetic_order": "antiferromagnetic"}, "notes_on_the_results": {"notes": ["Every transition is moved up by 0.69 eV, which makes the least direct gap 3.91 eV, as in HSE06. The band gap in HSE06 is 3.81 eV, and without phonons nothing is absorbed between the two.", "The transition across r²SCAN+U+rVV10's least direct gap, at the zone-boundary point k = (0, 0.5, 0.5), is weak: its Kane energy 2|p|²/m is 0.10 eV, as a mean over polarisations (0.00 along a, 0.14 along b and 0.17 along c). No transition at that point up to 3.0 eV higher has a mean Kane energy of 1 eV.", "The polarisations' onsets lie close together: their spread, from where one reaches 1 per μm to where all do, is 0.01 eV.", "Up to 11 eV, the mean ε₂, smoothed by 0.1 eV, has peaks of 2.2 at 4.7 eV and 5.6 at 9.9 eV.", "The remaining notes are on the crystal's structure and ground state.", "The crystal's relaxation moved far from the starting structure."]}, "run_times": {"this_property": ["HSE06 single point with band energies (10 atoms, 25 k-points, bands at 8 k-points, spin-polarised): 26 s on 16 vCPUs (AMD EPYC).", "r²SCAN+U+rVV10 single point with independent-particle optics (10 atoms, 160 k-points, 80-point k-mesh for the optics, 95 bands, k·p interpolation between the k-points, spin-polarised): 43 s on 16 vCPUs (AMD EPYC).", "r²SCAN+U+rVV10 single point with independent-particle optics (10 atoms, 160 k-points, 1 k-point for the optics, 31 empty bands, spin-polarised): 57 s on 16 vCPUs (AMD EPYC).", "Together these used 34 vCPU-minutes."]}}